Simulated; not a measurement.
{"material": "amorphous Si₆₁B₂₇Al₁₂ oxynitride with 29% N", "family": "silicate glasses and oxynitrides", "design": {"base": "Si", "second": "B", "second_percent": 27, "third": "Al", "third_percent": 12, "fourth": null, "fourth_percent": 0, "nitrogen": 29}, "nominal_atomic_percent": {"Al": 4.66, "B": 10.48, "N": 17.74, "O": 43.44, "Si": 23.68}, "method": "One cell of this glass, which learned potentials quenched from the melt and DFT then relaxed. One cell's values scatter about the glass's. Springs kept the hot anions from pairing. So fast a quench leaves more disorder than a real glass has, and the composition may really crystallise or unmix. VASP then calculated the cells in r²SCAN+rVV10 at one k-point, without spin. A cell counts as relaxed if no force is over 0.15 eV/Å. A learned potential proposes how the ions follow a strain or a field, and directions in which it slides are pinned. That can leave one cell's modulus a fifth too high. The moduli are Voigt's averages, an upper bound. Neighbours are counted within 1.32 times the cation's usual distance to its three nearest anions, and their means are over the cations. The mean bond length averages each kind of bond's median. The formation energy is from the elements' crystals and molecules, whose runs had their own cutoff and k-meshes, with no correction. The electrons' responses are plain r²SCAN's. The spectrum is of independent electrons on a finer mesh, with the empty bands raised by HSE06's shift. Tauc's line is fitted where α is 30,000 to 200,000 per cm, and no gap is given where it ends well below the cells' lowest transitions. The index is at 633 nm, from ε∞ in a finite field, with that spectrum's dispersion.", "check_against_measurements": {"summary": "Against measurements on dense films and bulk glasses of oxides and oxynitrides, this method's mean error, and its root-mean-square error in a change, were: density 1% low and 5% (45 cases); Young's modulus 18% low and 21% (29 cases); index 1% high and 3% (34 cases); dielectric constant κ 3% low and 37% (76 cases); Tauc gap 13% low and 23% (31 cases, and 1 with no value). Over amorphous materials of all sorts, they were 1% high and 2% for 50 bond lengths, and 1% high and 13% for 53 coordination numbers. No formation energy or thermal conductivity was compared.", "properties": {"density": {"bar": "met", "least_change_taken_as_resolved": "12%"}, "Young's modulus": {"bar": "missed, with an error in a change of 21% (23% among films), against a bar of 11% and 64% for predicting no change", "least_change_taken_as_resolved": "26%"}, "refractive index": {"bar": "missed, with an error in a change of 4.1% among films, against a bar of 3.5% and 19% for predicting no change", "least_change_taken_as_resolved": "7%"}, "dielectric constant κ": {"bar": "missed, with an error in a change of 37% (45% among films), against a bar of 15% and 90% for predicting no change", "least_change_taken_as_resolved": "57%"}, "Tauc gap": {"bar": "missed, with an error in a change of 23%, against a bar of 9% and 39% for predicting no change", "least_change_taken_as_resolved": "26%"}, "mean bond length": {"bar": "missed, with an error in a change of 2.7% among films, against a bar of 2% and 22% for predicting no change", "least_change_taken_as_resolved": "4%"}, "mean coordination number": {"bar": "missed, with an error in a change of 13% (15% among films), against a bar of 10% and 69% for predicting no change", "least_change_taken_as_resolved": "17%"}}}, "atoms_in_the_cell": {"Al": 5, "B": 10, "N": 17, "O": 43, "Si": 23}, "density_g_per_cm3": 2.387, "youngs_modulus_gpa": 98.129, "mean_coordination": 3.711, "mean_bond_length_angstrom": 1.616, "formation_energy_ev_per_atom": -2.284, "static_dielectric_constant": 5.063, "refractive_index": 1.621, "tauc_gap_ev": 5.27, "bulk_modulus_gpa": 60.129, "shear_modulus_gpa": 39.955, "electronic_dielectric_constant": 2.583, "hse06_gap_between_levels_at_gamma_ev": 5.131, "failures": [], "structure_from_the_learned_potential": {"cubic_cell_side_angstrom": 10.824, "positions_angstrom": {"Al": [[1.427, 0.559, 10.295], [3.001, 7.728, 1.604], [4.606, 0.27, 10.625], [8.662, 8.917, 1.039], [4.318, 10.045, 3.316]], "B": [[3.31, 0.981, 4.192], [3.479, 3.227, 5.122], [1.652, 7.012, 4.054], [3.003, 2.418, 8.529], [10.3, 2.261, 5.855], [6.774, 10.443, 10.2], [2.4, 10.367, 1.254], [2.88, 8.842, 10.191], [1.162, 2.277, 4.293], [0.402, 0.996, 2.222]], "N": [[0.115, 3.153, 4.845], [2.453, 3.729, 8.178], [5.877, 9.895, 0.28], [7.312, 7.718, 0.75], [10.269, 3.949, 9.072], [7.256, 6.045, 6.504], [2.019, 7.949, 0.071], [3.162, 10.472, 4.718], [2.572, 2.255, 4.589], [9.272, 5.324, 5.216], [7.442, 2.437, 0.943], [6.437, 6.038, 9.241], [2.943, 10.25, 10.65], [10.734, 2.449, 7.218], [9.411, 9.916, 7.703], [9.307, 1.151, 5.723], [1.357, 0.481, 1.303]], "O": [[5.64, 9.043, 2.806], [5.551, 3.378, 2.571], [7.003, 1.7, 4.186], [0.863, 10.447, 6.193], [2.994, 9.514, 2.159], [8.481, 9.622, 2.588], [9.993, 3.683, 0.916], [3.712, 8.484, 9.176], [5.406, 4.217, 0.089], [8.641, 1.576, 8.826], [4.75, 1.814, 0.49], [4.801, 2.887, 5.12], [0.713, 1.228, 3.52], [6.619, 1.273, 6.79], [4.287, 0.994, 3.218], [0.639, 5.02, 6.806], [2.851, 6.424, 7.555], [10.672, 0.195, 9.798], [9.913, 1.29, 1.79], [0.916, 5.878, 4.354], [2.21, 1.662, 9.269], [8.26, 3.519, 7.06], [3.188, 4.462, 5.702], [9.603, 7.516, 6.709], [8.359, 7.743, 9.052], [6.041, 0.471, 9.259], [8.584, 5.525, 10.58], [6.416, 3.105, 8.813], [9.786, 9.495, 4.873], [2.439, 6.917, 2.976], [5.135, 7.577, 7.231], [1.543, 8.162, 4.816], [0.338, 5.899, 10.739], [8.027, 7.721, 4.466], [4.905, 4.917, 7.831], [6.948, 4.121, 4.69], [4.599, 7.499, 1.004], [7.357, 10.194, 5.072], [8.166, 10.271, 10.206], [4.258, 1.965, 8.08], [10.18, 8.305, 0.583], [2.858, 8.976, 6.862], [0.138, 7.891, 8.944]], "Si": [[0.74, 3.817, 7.892], [10.015, 4.798, 10.535], [6.007, 2.967, 4.05], [6.049, 6.319, 7.606], [3.591, 7.869, 7.702], [9.604, 8.242, 8.138], [5.791, 4.486, 9.396], [3.278, 4.904, 7.253], [9.326, 2.855, 8.113], [8.354, 9.281, 4.137], [5.852, 8.467, 1.274], [5.876, 1.719, 8.149], [9.279, 0.097, 9.081], [0.085, 4.861, 5.256], [7.647, 6.796, 10.204], [7.899, 4.568, 5.879], [0.453, 7.527, 10.525], [10.071, 10.445, 6.146], [5.826, 2.886, 1.04], [8.988, 2.473, 1.263], [2.072, 9.525, 5.555], [7.583, 0.926, 5.477], [8.583, 6.826, 5.677]]}}, "structure_relaxed_by_dft": {"cubic_cell_side_angstrom": 10.808, "positions_angstrom": {"Al": [[1.428, 0.571, 10.29], [3.007, 7.707, 1.608], [4.601, 0.277, 10.614], [8.65, 8.929, 1.008], [4.32, 10.032, 3.312]], "B": [[3.314, 0.996, 4.161], [3.47, 3.228, 5.097], [1.66, 7.013, 4.056], [3.0, 2.425, 8.526], [10.279, 2.254, 5.849], [6.762, 10.424, 10.205], [2.395, 10.355, 1.263], [2.872, 8.837, 10.175], [1.155, 2.269, 4.28], [0.39, 0.978, 2.244]], "N": [[0.12, 3.146, 4.838], [2.46, 3.737, 8.168], [5.868, 9.883, 0.297], [7.309, 7.706, 0.749], [10.265, 3.93, 9.083], [7.243, 6.028, 6.483], [2.022, 7.938, 0.077], [3.164, 10.479, 4.701], [2.57, 2.263, 4.548], [9.261, 5.303, 5.204], [7.414, 2.414, 0.937], [6.416, 6.036, 9.224], [2.941, 10.243, 10.634], [10.719, 2.446, 7.205], [9.396, 9.891, 7.695], [9.277, 1.15, 5.72], [1.351, 0.484, 1.319]], "O": [[5.631, 9.005, 2.82], [5.535, 3.396, 2.574], [6.967, 1.665, 4.167], [0.86, 10.443, 6.184], [2.994, 9.492, 2.158], [8.457, 9.621, 2.566], [9.96, 3.686, 0.945], [3.694, 8.47, 9.156], [5.391, 4.217, 0.089], [8.622, 1.56, 8.815], [4.721, 1.826, 0.485], [4.792, 2.886, 5.12], [0.693, 1.186, 3.55], [6.602, 1.256, 6.78], [4.302, 0.997, 3.191], [0.643, 5.015, 6.806], [2.858, 6.431, 7.516], [10.658, 0.185, 9.799], [9.892, 1.288, 1.808], [0.91, 5.895, 4.366], [2.192, 1.687, 9.272], [8.249, 3.508, 7.069], [3.176, 4.464, 5.676], [9.59, 7.5, 6.681], [8.352, 7.723, 9.028], [6.028, 0.469, 9.255], [8.558, 5.5, 10.548], [6.404, 3.1, 8.8], [9.768, 9.492, 4.852], [2.471, 6.901, 2.992], [5.146, 7.591, 7.215], [1.542, 8.175, 4.799], [0.334, 5.889, 10.747], [8.027, 7.697, 4.429], [4.901, 4.915, 7.798], [6.955, 4.081, 4.69], [4.595, 7.491, 0.982], [7.337, 10.154, 5.072], [8.163, 10.244, 10.213], [4.246, 1.952, 8.067], [10.16, 8.299, 0.561], [2.874, 8.983, 6.835], [0.156, 7.859, 8.915]], "Si": [[0.744, 3.81, 7.894], [9.996, 4.787, 10.536], [5.992, 2.95, 4.043], [6.042, 6.316, 7.587], [3.597, 7.874, 7.675], [9.6, 8.216, 8.115], [5.785, 4.482, 9.383], [3.269, 4.904, 7.226], [9.321, 2.842, 8.115], [8.335, 9.264, 4.113], [5.851, 8.447, 1.28], [5.863, 1.71, 8.137], [9.269, 0.085, 9.076], [0.091, 4.854, 5.253], [7.635, 6.786, 10.188], [7.895, 4.548, 5.878], [0.462, 7.514, 10.508], [10.049, 10.433, 6.136], [5.804, 2.885, 1.046], [8.956, 2.468, 1.285], [2.074, 9.536, 5.538], [7.56, 0.909, 5.462], [8.571, 6.806, 5.649]]}}, "run_times": ["melt and quench on the learned potential PET-MAD-S 1.6 (with VASP's single points, to correct its pressure), 6 runs (98 to 103 atoms): 2,678 to 7,291 s each on 4 vCPUs (AMD EPYC, Intel Xeon).", "r²SCAN+rVV10 relaxation in VASP, 6 runs (98 to 103 atoms): 241 to 1,067 s each on 16 vCPUs (AMD EPYC, Intel Xeon).", "r²SCAN response to a field in VASP, 4 runs (98 to 103 atoms): 1,070 to 1,545 s each on 16 vCPUs (AMD EPYC, Intel Xeon).", "r²SCAN response to a field in VASP (again, by damped steps, as the Born charges had missed their sum rule), 2 runs (98 to 103 atoms): 1,709 to 2,466 s each on 16 vCPUs (AMD EPYC).", "r²SCAN+rVV10 force constants in VASP, 4 runs (98 to 103 atoms): 422 to 567 s each on 16 vCPUs (AMD EPYC, Intel Xeon).", "r²SCAN+rVV10 elastic constants in VASP, 6 runs (98 to 103 atoms): 643 to 1,127 s each on 16 vCPUs (AMD EPYC, Intel Xeon).", "HSE06 levels in VASP, 4 runs (98 to 103 atoms): 113 to 169 s each on 16 vCPUs (AMD EPYC, Intel Xeon).", "r²SCAN optical spectrum in VASP, 4 runs (98 to 103 atoms): 434 to 688 s each on 16 vCPUs (AMD EPYC, Intel Xeon)."]}